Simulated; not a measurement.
{"formula": "Sc2Se3", "space_group": "R-3", "property": "phonon spectrum", "method": {"name": "harmonic phonons by finite displacements in r²SCAN", "program": "The DFT code for the forces and phonopy 4.13 for the interpolation, with our own scripts for the force constants and sums", "known_error": "In our tests of r²SCAN on insulators without moments, the highest optical frequency at Γ, without any longitudinal shift, was typically 1.3% from the measured one (91 crystals) and the entropy at 298 K 1.2% (62), with nine in ten within about 6 and 4%, but one soft polar mode was 30% too low."}, "notes": ["The force constants are from frozen waves at 4 distinct wavevectors, on a superlattice that is at least 13 Å across.", "The LO–TO splitting is from Born charges and ε∞ found by perturbation theory with r²SCAN.", "The optical frequencies at Γ are without the shift of the longitudinal modes.", "The sums over the modes are given whether or not the crystal survives to each temperature, and leave out anharmonicity and thermal expansion.", "An instability between the calculated wavevectors could be missed, as could a weak one to a uniform strain.", "The Debye temperature is that of a Debye spectrum with the same mean frequency, and can lie far from the usual one, which rests on the sound waves.", "The dispersion's lines are in the reciprocal axes of the conventional cell, and run from Γ up to the wave that doubles the primitive cell. A point with * is interpolated, which is least sure for the lowest branches, and can make a real mode imaginary. At ζ = 0 the longitudinal modes have their shift for that direction.", "Wavevectors q are in the reciprocal axes of the conventional cell.", "The remaining notes are on the crystal's structure and ground state.", "The gap in r²SCAN is typically 20 to 30% too narrow, by our tests."], "caution": "The crystal's structure or ground state is in some doubt; see the notes after the results.", "structure": {"cell": {"a": 6.688, "c": 19.092}, "sites": [["Sc", "3a", 0, 0, 0], ["Sc", "3b", 0, 0, 0.5], ["Sc", "6c", 0, 0, 0.1778], ["Se", "18f", 0.0086, 0.3516, 0.7531]], "relaxed_in": "r²SCAN", "starting_structure": "a calculated one from the Open Quantum Materials Database"}, "values": {"has_imaginary_modes": false, "highest_frequency_cm-1": 313, "optical_frequencies_at_gamma_cm-1": [98, 111, 111, 112, 116, 116, 120, 120, 135, 135, 154, 159, 161, 161, 186, 186, 188, 194, 202, 202, 208, 217, 238, 238, 246, 246, 312], "highest_longitudinal_frequency_at_gamma_cm-1": 313, "frequencies_at_zone_boundary_cm-1": {"q = (0, 0, 3/2)": [50, 50, 84, 98, 102, 102, 111, 117, 117, 121, 121, 137, 137, 158, 158, 158, 169, 183, 192, 192, 195, 196, 196, 198, 235, 235, 249, 249, 303, 313], "q = (0, 1/2, 1)": [55, 77, 81, 87, 93, 96, 101, 103, 117, 122, 128, 132, 140, 146, 148, 164, 179, 179, 187, 190, 196, 198, 200, 205, 216, 241, 251, 276, 279, 298], "q = (1/2, 0, 1/2)": [58, 75, 76, 86, 95, 102, 112, 114, 115, 121, 132, 132, 140, 148, 150, 155, 166, 175, 186, 188, 194, 200, 207, 209, 217, 231, 268, 270, 291, 293]}, "dispersion_cm-1": {"(ζ, 0, 0)": {"ζ = 0": [0, 0, 0, 98, 111, 112, 113, 116, 116, 120, 121, 135, 135, 154, 159, 161, 161, 186, 188, 193, 194, 202, 208, 217, 238, 238, 244, 246, 301, 312], "ζ = 3/4*": [53, 59, 77, 89, 99, 103, 113, 117, 117, 125, 128, 131, 135, 145, 149, 164, 169, 182, 188, 192, 198, 203, 205, 210, 216, 226, 259, 273, 293, 296], "ζ = 3/2": [55, 77, 81, 87, 93, 96, 101, 103, 117, 122, 128, 132, 140, 146, 148, 164, 179, 179, 187, 190, 196, 198, 200, 205, 216, 241, 251, 276, 279, 298]}, "(ζ, ζ, 0)": {"ζ = 0": [0, 0, 0, 98, 111, 112, 113, 116, 116, 120, 121, 135, 135, 154, 159, 161, 161, 186, 188, 193, 194, 202, 208, 217, 238, 238, 244, 246, 301, 312], "ζ = 1/3*": [68, 76, 80, 83, 86, 95, 107, 111, 115, 121, 124, 138, 139, 150, 153, 163, 173, 182, 185, 190, 194, 197, 202, 209, 213, 228, 244, 281, 289, 298], "ζ = 1/2": [55, 77, 81, 87, 93, 96, 101, 103, 117, 122, 128, 132, 140, 146, 148, 164, 179, 179, 187, 190, 196, 198, 200, 205, 216, 241, 251, 276, 279, 298]}, "(0, 0, ζ)": {"ζ = 0": [0, 0, 0, 98, 111, 111, 112, 116, 116, 120, 120, 135, 135, 159, 161, 161, 167, 186, 186, 190, 194, 202, 202, 217, 238, 238, 246, 246, 298, 313], "ζ = 3/4*": [35, 35, 57, 97, 106, 106, 112, 117, 117, 121, 121, 136, 136, 159, 159, 159, 167, 188, 188, 189, 194, 200, 200, 209, 235, 235, 248, 248, 300, 313], "ζ = 3/2": [50, 50, 84, 98, 102, 102, 111, 117, 117, 121, 121, 137, 137, 158, 158, 158, 169, 183, 192, 192, 195, 196, 196, 198, 235, 235, 249, 249, 303, 313]}}, "density_of_states": {"bin_width_cm-1": 20, "percent_of_modes": [0, 1, 3, 6, 9, 12, 12, 9, 7, 13, 11, 4, 3, 4, 6, 1]}, "mean_frequency_cm-1": 163, "mean_frequency_by_element_cm-1": {"Sc": 198, "Se": 140}, "debye_temperature_of_the_mean_frequency_K": 313, "widest_gap_cm-1": 0, "zero_point_energy_meV_per_atom": 30.4, "vibrational_free_energy_meV_per_atom": {"50 K": 30, "100 K": 26, "200 K": 7, "298 K": -23, "600 K": -158, "1000 K": -397}, "vibrational_entropy_J_per_K_mol_atoms": {"50 K": 3.2, "100 K": 11.3, "200 K": 24.8, "298 K": 33.9, "600 K": 50.8, "1000 K": 63.4}, "isochoric_heat_capacity_J_per_K_mol_atoms": {"50 K": 7.2, "100 K": 16.1, "200 K": 22.0, "298 K": 23.5, "600 K": 24.6, "1000 K": 24.8}, "isochoric_specific_heat_at_298_K_J_per_g_K": 0.36, "mean_on_site_force_constant_N_per_m": {"Sc": 116, "Se": 103}, "rms_displacement_along_one_axis_at_298_K_Å": {"Sc": 0.094, "Se": 0.091}, "rms_displacement_along_one_axis_at_0_K_Å": {"Sc": 0.048, "Se": 0.042}, "rms_displacement_by_axis_at_298_K_Å": {"Sc": {"c": 0.095, "perpendicular to c": 0.093}, "Se": {"c": 0.093, "perpendicular to c": 0.09}}}, "ground_state": {"method": "r²SCAN", "program": "dft", "energy_above_hull_meV_per_atom": 18, "magnetic_order": "none"}, "notes_on_the_results": {"notes": ["The zone's boundary is listed only where a wave doubles the cell. The softest mode there has 75% of its kinetic energy on Se and 25% on Sc, and moves the atoms mostly perpendicular to c. Sc moves furthest.", "The spectrum has no gap wider than 6 cm⁻¹.", "The remaining notes are on the crystal's structure and ground state.", "The crystal lies 18 meV per atom above another structure of this formula, one from the Materials Project in space group Fddd."]}, "run_times": {"this_property": ["r²SCAN single point (10 atoms, 128 k-points): 17 s on 4 vCPUs (AMD EPYC).", "r²SCAN single point, 50 runs: from 12 s (10 atoms, 128 k-points) to 44 s (20 atoms, 64 k-points) on 16 vCPUs, summing to 25 min.", "r²SCAN DFPT permittivity and Born charges with their ground state (10 atoms, 4×4×4 k-mesh, further k-points of its own for the field's response): 34 s on 16 vCPUs (AMD EPYC).", "phonopy, phonon spectrum and thermal properties from given force constants (10 atoms): 5 s on 4 vCPUs (Intel Xeon).", "phonopy, phonon density of states from given force constants (10 atoms): 2 s on 4 vCPUs (Intel Xeon).", "phonopy, phonon dispersion from given force constants (10 atoms): 1 s on 4 vCPUs (Intel Xeon).", "Together these used 6.9 vCPU-hours."]}}